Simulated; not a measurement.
{"fragment": "AlBr2I", "formula": "AlBr2I", "face": "γ-TiAl(110)", "about": "Part of a network of reactions for the thermal atomic layer deposition of TiAl on itself. The slab was cut from the crystal at rev-vdW-DF2's lattice (a = 2.808, c = 4.064 Å), and is 8.4 Å thick, with its lowest 57% of atoms held and Al outermost. Its indices are those of the usual four-atom cell, whose a is √2 times that one. In rev-vdW-DF2 it had the lowest surface energy, by only 1 to 3%, of 8 endings of 5 low-index faces that aren't polar, each in its smallest cell, at chemical potentials midway between those of the film's equilibria with its two neighbouring solids. In rev-vdW-DF2's tests of this slab with Cl, CO and an adatom, a finer k-mesh than the energies' moved an energy of adsorption by up to 0.02 eV (1.3%), a wider cell (where the site was the same) by 0.02 eV (1.4%), and more held layers by 0.09 eV (6.0%), where the percentages are of those energies' mean size. The film is taken to be this form of the crystal, though it may grow in another, or be amorphous. The clean slab has no moment in rev-vdW-DF2, but r²SCAN+rVV10 has a magnetic state that is 5 meV an atom lower, which isn't used.", "method": "Plane-wave PAW DFT. rev-vdW-DF2 made the structures and vibrations, from starts that learned potentials proposed, and r²SCAN+rVV10, optB88-vdW and RPBE are single points on those structures. optB88-vdW is close kin to rev-vdW-DF2, so their agreement shows little, and RPBE has no dispersion, so it binds large fragments too weakly. A star marks what is adsorbed. Each fragment is alone in its cell on a clean face, where a film that grows is crowded and rough. Energies are electronic, with no zero-point energy unless they say so. The slab is Al48Ti36, with its lowest 48 atoms held, in a cell of 1.37 nm² by 25 Å, with a dipole correction. Its k-mesh is 2×2 shifted for structures and 3×3 for energies, which are extrapolated from a Gaussian smearing of 0.2 eV. Each energy had a search for lower electronic states. rev-vdW-DF2's also tested for a magnet, and the other methods have spin only where it found one. Free molecules and solids were relaxed in rev-vdW-DF2 too, in cells and meshes of their own, and each method has one cutoff for them and the slab. Atoms count as bonded within 1.22 times the sum of their covalent radii plus 0.1 Å, and hollows of different stacking aren't told apart. Wavenumbers are with the slab held still, so by the reduced mass the stretch of a bond to one of its atoms is too low, by up to about half where that atom is much the lighter.", "search": "The learned potential PET-MAD relaxed 112 starts, which were made by docking it at random sites. It then tried 64 changes to the lowest. Another learned potential relaxed 144 more starts. DFT relaxed 5 of the proposed structures.", "known_errors": ["Against 9 binding energies of H, O and small molecules on Ru, Rh and Ir, derived from measurements, the mean absolute error was 0.33 eV (29% of the mean size) in rev-vdW-DF2, 0.49 (43%) in r²SCAN+rVV10, 0.33 (29%) in optB88-vdW and 0.29 (25%) in RPBE. In rev-vdW-DF2, all of them were too strong. RPBE's error is mostly that of NH₃ and two alkanes, which it binds too weakly or not at all. In rev-vdW-DF2, 7 differences between them of over 0.2 eV (0.61 on average) were 25% off, and 100% had the right sign. So rev-vdW-DF2 missed our pass mark (0.2 eV and 25%, with differences under 50% off and 85% right in sign). Trends between faces are barely tested. No measured case had a halogen, a precursor or a large ligand, or was on Mo or a compound.", "In all 26 whole reactions that were checked against tabulated enthalpies (of metal halides, carbonyls and RuO₄), all four methods put the way from the gaseous precursor to the film too far uphill, by a mean 1.6 to 1.9 eV a molecule (47% to 57% of the mean size). Their spread doesn't show this error, and how it's shared among the steps is unknown.", "A random 75 early fragments were searched again, about three times as hard and from another seed. In rev-vdW-DF2 that found a state over 0.1 eV lower (3% of a mean formation energy) in 6 of them, by at most 0.8 eV. The larger ones among them had had about 50 to 65 starts on PET-MAD, where later ones have 112."], "first_starts_that_became_something_else_on_PET-MAD": {"AlBr2* + I*": 20, "AlBrI* + Br*": 5}, "adsorption_energy_eV": {"reaction": "AlBr2I(g) → AlBr2I*", "rev-vdW-DF2": -2.19, "r²SCAN+rVV10": -2.3, "optB88-vdW": -2.16, "RPBE": -1.28, "range": "1.02 eV, 51% of their mean size (0.14 eV without RPBE)", "signs": "agree"}, "formation_energy_eV": {"reaction": "Al(solid) + 2 HBr(g) + HI(g) → AlBr2I* + 1.5 H2(g)", "rev-vdW-DF2": -5.09, "r²SCAN+rVV10": -5.33, "optB88-vdW": -5.32, "RPBE": -4.11, "range": "1.22 eV, 25% of their mean size (0.24 eV without RPBE)", "signs": "agree"}, "desorption": {"about": "Whole, by detailed balance with an ideal gas, assuming that every collision sticks with no barrier, on 15 sites a nm². It may react sooner. The adsorbate's atoms vibrate harmonically on a rigid slab, with imaginary modes and those under 50 cm⁻¹ raised to that, which understates the entropy of what is loosely bound.", "°C": [200, 300, 400], "rev-vdW-DF2_zero_point_change_on_adsorbing_eV": 0.0, "free_energy_of_adsorption_at_10_Pa_eV": {"rev-vdW-DF2": [-0.83, -0.56, -0.29], "r²SCAN+rVV10": [-0.94, -0.67, -0.41], "optB88-vdW": [-0.8, -0.53, -0.27], "RPBE": [0.08, 0.35, 0.62]}, "log10_rate_constant_per_s": {"rev-vdW-DF2": [-5.2, -1.3, 1.4], "r²SCAN+rVV10": [-6.4, -2.3, 0.5], "optB88-vdW": [-4.9, -1.1, 1.6], "RPBE": [4.5, 6.7, 8.2], "range": [10.9, 9.0, 7.7], "range_without_RPBE": [1.5, 1.2, 1.1]}}, "in_rev-vdW-DF2": {"bonded": "Al to 4 Al and 1 Ti; Br to 1 Al (×2); I to 1 Al", "bonds_to_the_slab_Å": {"Al1–Ti(s)": [2.67], "Al1–Al(s)": [2.79, 2.86, 2.9, 3.02], "Br2–Al(s)": [2.68], "Br3–Al(s)": [2.54], "I4–Al(s)": [2.94]}, "own_bonds_Å": {"Al1–Br2": 2.48, "Al1–Br3": 2.58, "Al1–I4": 2.69}, "bader_charge_e": -1.28, "bader_charges_e": {"Al1": 1.01, "Br2": -0.8, "Br3": -0.8, "I4": -0.7}, "work_function_eV": {"clean": 4.29, "with_it": 4.72}, "d_band_centre_of_the_bonded_atoms_when_clean_eV": 1.13, "largest_move_of_a_slab_atom_Å": 0.17, "wavenumbers_cm-1": "20 35 37 65 70 87 93 110 121 217 276 292", "structure_Å": "Al1 0.00 0.00 1.45; Br2 -1.16 -1.85 2.64; Br3 -1.61 1.67 2.59; I4 2.13 0.62 2.97; Ti(s) 0.07 -0.10 -1.22; Al(s) 2.22 1.29 0.10; Al(s) -2.06 1.32 0.11; Al(s) -2.00 -1.55 0.11; Al(s) 2.16 -1.52 -0.02"}, "run_times": ["a search for a fragment's poses with the learned potential PET-MAD (88 atoms): 545 s on 16 vCPUs (AMD EPYC).", "relaxations with a learned potential, and not DFT (88 atoms): 16 s on one shared H100.", "rev-vdW-DF2 relaxation of a slab, 6 runs (84 to 88 atoms): 24 to 385 s each on 16 vCPUs (AMD EPYC, Intel Xeon).", "rev-vdW-DF2 single point on a slab, with a search for lower electronic states, 3 runs (84 to 88 atoms): 22 to 1,281 s each on 16 vCPUs (AMD EPYC, Intel Xeon).", "r²SCAN+rVV10 single point on a slab, with a search for lower electronic states, 2 runs (84 to 88 atoms): 85 to 177 s each on 16 vCPUs (AMD EPYC).", "optB88-vdW single point on a slab, with a search for lower electronic states, 2 runs (84 to 88 atoms): 35 to 122 s each on 16 vCPUs (AMD EPYC, Intel Xeon).", "RPBE single point on a slab, with a search for lower electronic states, 2 runs (84 to 88 atoms): 26 to 35 s each on 16 vCPUs (AMD EPYC).", "rev-vdW-DF2 force constants of an adsorbate by finite differences in the DFT code (88 atoms): 540 s on 16 vCPUs (Intel Xeon)."]}